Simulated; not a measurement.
{"formula": "BiPO4", "space_group": "P2_1/m", "property": "point defect", "of": {"defect": "Mg on Bi's site"}, "method": {"name": "HSE06 supercell at one k-point, with the atoms held where r²SCAN left them after a search in PBEsol, and corrected for its size", "program": "VASP 6.6.1, with our DFT code for the band gap and the permittivities, and pydefect 0.10.1 for the correction", "known_error": "Only two deep acceptors' levels were checked, which were 0.06 and 0.13 eV deeper than measured; it binds localised holes less deeply than our study in r²SCAN, by up to 2 eV in the widest gaps."}, "notes": ["Charges from +1 to −1 were calculated, in a supercell of 48 atoms whose images lie 9.5 Å apart. There, at one mean-value k-point, away from Γ, VASP relaxed eight defect structures with PBEsol, and then, with r²SCAN, the best at each charge that the defect held. A relaxation stops, often at its first step in the second functional, once it is predicted to gain under 4 meV more in the first or 8 meV in the second, and that gain is counted. One that runs out of steps may have up to 50 meV left. The size correction (after Kumagai and Oba) uses a static permittivity of 9 to 33 by axis.", "Only the nearest neighbours are listed, so longer bonds may be left out.", "In such a compound of Bi, HSE06's gap may be too wide as well as too narrow, and the levels' depths err with it.", "The remaining notes are on the crystal's structure and ground state.", "With spin–orbit coupling a gap in r²SCAN is usually too narrow, so it needn't be nearer the real one than the gap without."], "caution": "Some of these results are doubtful; see the notes after them.", "values": {"host_band_gap_eV": 5.29, "stable_charges": [0, -1], "further_charges_may_be_stable": true, "transition_levels": [{"charges": "0/-1", "above_valence_band_eV": null, "below_conduction_band_eV": null}]}, "structure": {"cell": {"a": 4.729, "b": 7.105, "c": 4.883, "beta": 96.7}, "sites": [["Bi", "2e", 0.1627, 0.25, 0.1398], ["P", "2e", 0.6933, 0.25, 0.6259], ["O", "2e", 0.3675, 0.25, 0.605], ["O", "2e", 0.7639, 0.25, 0.324], ["O", "4f", 0.1741, 0.5801, 0.2094]], "relaxed_in": "r²SCAN", "starting_structure": "a calculated one from the Materials Project"}, "ground_state": {"method": "r²SCAN", "program": "our DFT code", "energy_above_hull_meV_per_atom": 0, "magnetic_order": "none"}, "notes_on_the_results": {"notes": ["VASP then ran HSE06 on two of the defect's structures and on the perfect cell, with the atoms held. Those are the states that were stable in r²SCAN or might become so, and the hybrid hasn't tested any other charge. The valence-band top is the perfect cell's highest level, moved by r²SCAN's step from its k-point to the true top, and the gap of 5.3 eV is HSE06's by our DFT code. These values leave out spin–orbit coupling, which narrows the ground state's gap by 0.65 eV.", "As the Fermi level rises through the gap, the defect's charge goes from 0 to −1. (0/−1) isn't settled: at a charge of 0, the study in r²SCAN, with self-interaction taken out, traps its hole, and the hybrid binds it less than that study does, and by under 0.6 eV if at all, on a structure from that study. It isn't known whether the defect can turn positive.", "Counting from the valence-band top, the study from r²SCAN's energies, in the same gap, has (0/−1) at 1.21 eV. That study's energy at a charge of 0 isn't plain r²SCAN's, whose self-interaction tends to spread a carrier. The trapped hole's energy is taken from its orbital, as calculated in the same structure without that carrier.", "At a charge of −1, it has 6 O at 1.95 to 2.54 Å, where Bi had 6 O at 2.18 to 2.50 Å, and lies 0.4 Å off the site.", "With self-interaction taken out, the study in r²SCAN traps a hole 1.21 eV from the valence-band top, at a charge of 0. Methods can differ by half an eV or more on such a carrier, even on one structure.", "These further numbers aren't settled. A state at a charge of 0 isn't counted, since a carrier is bound less than in r²SCAN with its self-interaction taken out. If it is counted, then by HSE06's own states, at 0 and −1, (0/−1) lies 0.41 eV above the valence-band top.", "No starting structure put a second hole into the first one's distortion, so a state with two may lie lower than any here, which would deepen its level or add one.", "The remaining notes are on the crystal's structure and ground state.", "The crystal's relaxation moved far from the starting structure.", "Without spin–orbit coupling, a wide gap in r²SCAN of an oxide of Bi is typically within about 10% of the measured edge of absorption."]}, "run_times": {"this_property": ["Our DFT code, r²SCAN single point (12 atoms, 60 k-points): 10 s on 4 vCPUs (Intel Xeon).", "Our DFT code, HSE06 single point with band energies (12 atoms, 45 k-points, bands at 8 k-points): 61 s on 16 vCPUs (AMD EPYC).", "Our DFT code, r²SCAN single point with band energies (12 atoms, 108 k-points, bands at 4 k-points): 9 s on 4 vCPUs (AMD EPYC).", "Our DFT code, r²SCAN DFPT Γ-point phonons, permittivity and Born charges with their ground state (12 atoms, 60 k-points, further k-points of its own for the field's response): 26 s on 16 vCPUs (AMD EPYC).", "pydefect, finite-size charge corrections, 17 runs: 2 to 3 s each on 4 vCPUs (AMD EPYC), summing to 35 s.", "Its runs, timed or not, include those on the perfect crystal, and the semilocal search for the defect's structures."]}}